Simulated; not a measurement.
{"step": "EtCpH* → (EtCp)* + H*", "abbreviations": {"EtCpH": "1-ethylcyclopentadiene, C7H10", "EtCp": "ethylcyclopentadienyl, C7H9"}, "face": "IrSi(011)", "about": "Part of a network of reactions for the thermal atomic layer deposition of IrSi on itself. The slab was cut from the crystal at rev-vdW-DF2's lattice (a = 5.556, b = 3.295, c = 6.265 Å), and is 7.4 Å thick, with its lowest 50% of atoms held and Si outermost. In rev-vdW-DF2 it had the lowest surface energy, by only 1 to 3%, of 38 endings of 9 low-index faces that aren't polar, each in its smallest cell, at chemical potentials midway between those of the film's equilibria with its two neighbouring solids. In rev-vdW-DF2's tests of this slab with Cl, CO and an adatom, a finer k-mesh than the energies' moved an energy of adsorption by up to 0.03 eV (1.6%), and more held layers by 0.07 eV (4.1%), where the percentages are of those energies' mean size.", "method": "Plane-wave PAW DFT in our DFT code. rev-vdW-DF2 made the structures and vibrations, from starts that learned potentials proposed, and r²SCAN+rVV10, optB88-vdW and RPBE are single points on those structures. optB88-vdW is close kin to rev-vdW-DF2, so their agreement shows little, and RPBE has no dispersion, so it binds large fragments too weakly. A star marks what is adsorbed. Each fragment is alone in its cell on a clean face, where a film that grows is crowded and rough. Energies are electronic, with no zero-point energy unless they say so. The slab is Ir48Si48, with its lowest 48 atoms held, in a cell of 1.57 nm² by 25 Å, with a dipole correction. Its k-mesh is 2×2 shifted for structures and 2×2 shifted for energies, which are extrapolated from a Gaussian smearing of 0.2 eV. Each energy had a search for lower electronic states. rev-vdW-DF2's also tested for a magnet, and the other methods have spin only where it found one. Wavenumbers are with the slab held still, so by the reduced mass the stretch of a bond to one of its atoms is too low, by up to about half where that atom is much the lighter. Reactants and products are each at their lowest found, and apart, from runs that aren't among those timed here. Free molecules and solids were relaxed in rev-vdW-DF2 too, in cells and meshes of their own, and each method has one cutoff for them and the slab. Atoms count as bonded within 1.22 times the sum of their covalent radii plus 0.1 Å, and hollows of different stacking aren't told apart.", "search": "The learned potential PET-MAD began 18 scans and 40 guesses with the bonds half made, and refined the lowest, which it also tried at 24 other places. Another learned potential climbed from 32 copies of the lowest tops. DFT tried 2 of the lowest paths, and a lower one may exist. Moves between sites and conformers are taken to be faster than the step. One calculator jumped between all these structures, which is the likely cause of any warning on its trajectory's energy.", "known_errors": ["Against 15 barriers of small molecules on Ru, Rh, Ir and NiAl, derived from measurements (three are those of functionals that match molecular beams, one of them RPBE), the mean absolute error was 0.41 eV (46% of the mean size) in rev-vdW-DF2, 0.50 (55%) in r²SCAN+rVV10, 0.35 (39%) in optB88-vdW and 0.16 (18%) in RPBE. On average rev-vdW-DF2 put the 7 from the gas 0.56 eV (77%) too low, the 5 splittings on the surface 0.29 eV (31%) too low and the 3 recombinations 0.28 eV (22%) too high. In rev-vdW-DF2, 29 differences between them of over 0.2 eV (0.87 on average) were 58% off, and 86% had the right sign. So rev-vdW-DF2 missed our pass mark (0.2 eV and 25%, with differences under 50% off and 85% right in sign). RPBE met it. Trends between faces are barely tested. No measured case had a halogen, a precursor or a large ligand, or was on Mo or a silicide.", "A random 162 steps were searched again on PET-MAD alone, about three times as hard and from another seed. In rev-vdW-DF2 its top was over 0.1 eV lower (about 14% of a typical barrier) in 24, and that much higher in 11. Only 10 of the lower ones were converged saddles that lead to the products, and those were at most 0.5 eV lower.", "As a test of the program alone, VASP made r²SCAN+rVV10 single points on the same structures for 1099 steps of smaller fragments without spin. Its barriers differed from our DFT code's by a mean 0.004 eV (0.6% of their mean size), and by at most 0.03."], "outcome": "The top is a saddle that was converged on DFT's forces, with a negative curvature along its mode. DFT relaxations from its two sides gave the structures before and after it. Those could stop at 0.05 eV/Å, so either may be a shelf and no true minimum.", "top_above_the_reactants_eV": {"rev-vdW-DF2": 0.74, "r²SCAN+rVV10": 0.72, "optB88-vdW": 0.85, "RPBE": 0.77, "range": "0.13 eV, 17% of their mean size (0.13 eV without RPBE)"}, "top_above_the_free_molecule_eV": {"rev-vdW-DF2": -1.25, "r²SCAN+rVV10": -1.66, "optB88-vdW": -1.03, "RPBE": 0.26, "range": "1.92 eV, 183% of their mean size (0.63 eV without RPBE)", "signs": "differ, but only by RPBE's"}, "reaction_energy_eV": {"rev-vdW-DF2": 0.31, "r²SCAN+rVV10": 0.24, "optB88-vdW": 0.32, "RPBE": 0.21, "range": "0.11 eV, 41% of their mean size (0.08 eV without RPBE)", "signs": "agree"}, "rates": {"about": "By transition-state theory, at kT/h over the highest in free energy of the top and the two sides, with no tunnelling, diffusion or count of equivalent paths. Where two fragments meet, a constant is per site, and is to be multiplied by both coverages. The adsorbate's atoms vibrate harmonically on a rigid slab, with imaginary modes and those under 50 cm⁻¹ raised to that, which understates the entropy of what is loosely bound.", "°C": [200, 300, 400], "forward": {"rev-vdW-DF2_zero_point_change_to_the_top_eV": -0.16, "rev-vdW-DF2_prefactor_over_the_top_at_300_°C_per_s": "8.6e+12", "log10_rate_constant_per_s": {"rev-vdW-DF2": [6.7, 7.9, 8.7], "r²SCAN+rVV10": [7.0, 8.1, 8.9], "optB88-vdW": [5.6, 6.9, 7.9], "RPBE": [6.5, 7.6, 8.5], "range": [1.4, 1.2, 1.0], "range_without_RPBE": [1.4, 1.2, 1.0]}}, "backward": {"rev-vdW-DF2_zero_point_change_to_the_top_eV": -0.03, "rev-vdW-DF2_prefactor_over_the_top_at_300_°C_per_s": "2.6e+12", "log10_rate_constant_per_s": {"rev-vdW-DF2": [8.1, 8.9, 9.4], "r²SCAN+rVV10": [7.6, 8.5, 9.1], "optB88-vdW": [7.1, 8.0, 8.7], "RPBE": [6.8, 7.8, 8.5], "range": [1.3, 1.1, 0.9], "range_without_RPBE": [1.0, 0.9, 0.7]}}, "from_the_gas": {"about": "Of an ideal gas that is trapped at every collision, and then either leaves or takes this step, on 15 sites a nm².", "collisions_per_site_and_s_at_10_Pa": [8300.0, 7600.0, 7000.0], "log10_chance_per_collision": {"rev-vdW-DF2": [0.0, 0.0, 0.0], "r²SCAN+rVV10": [0.0, 0.0, 0.0], "optB88-vdW": [0.0, 0.0, 0.0], "RPBE": [-8.0, -7.6, -7.3], "range": [8.0, 7.6, 7.3], "range_without_RPBE": [0.0, 0.0, 0.0]}}}, "in_rev-vdW-DF2": {"apart": {"EtCpH*": "C to 1 Si (×2); C to 1 Ir (×2)", "(EtCp)*": "C to 1 Si (×2); C to 1 Ir", "H*": "H to 1 Ir"}, "along_the_path": {"before": {"eV_against_the_top_on_the_structures_mesh": -0.23, "parting_C15–H17_Å": 1.11, "bonded": "C to 1 Si (×2); C to 1 Ir"}, "top": {"eV_against_the_top_on_the_structures_mesh": 0.0, "parting_C15–H17_Å": 1.3, "bonded": "C to 1 Si (×2); C to 1 Ir; H to 1 Ir"}, "after": {"eV_against_the_top_on_the_structures_mesh": -0.55, "parting_C15–H17_Å": 2.32, "bonded": "C to 1 Si (×2); C to 1 Ir; H to 1 Ir"}}, "at_the_top": {"bonds_to_the_slab_Å": {"C9–Si(s)": [2.06], "C11–Ir(s)": [2.22], "C13–Si(s)": [1.92], "H17–Ir(s)": [1.98]}, "own_bonds_Å": {"C1–C5": 1.53, "C5–C8": 1.49, "C8–C9": 1.43, "C9–C11": 1.51, "C11–C13": 1.55, "C8–C15": 1.43, "C13–C15": 1.52, "C15–H17": 1.3}, "bader_charge_e": -0.84, "bader_charges_e": {"C1": 0.03, "C5": 0.04, "C8": -0.01, "C9": -0.43, "C11": -0.1, "C13": -0.58, "C15": -0.07}, "work_function_eV": {"clean": 4.95, "with_it": 4.31}, "d_band_centre_of_the_bonded_atoms_when_clean_eV": -2.11, "largest_move_of_a_slab_atom_Å": 0.26, "wavenumbers_cm-1": "469i 64 74 127 142 160 234 261 317 361 438 458 558 619 652 733 747 816 850 888 910 929 967 985 1000 1014 1046 1061 1129 1150 1194 1204 1224 1228 1236 1313 1363 1373 1401 1432 1449 1455 2745 2942 2959 2965 3005 3012 3020 3048 3051", "structure_Å": "C1 0.00 0.00 3.53; H2 -0.69 0.06 4.39; H3 0.98 0.38 3.86; H4 -0.37 0.67 2.74; C5 0.13 -1.44 3.03; H6 0.83 -1.45 2.15; H7 0.61 -2.09 3.78; C8 -1.13 -2.06 2.55; C9 -2.19 -1.36 1.90; H10 -2.47 -0.34 2.19; C11 -3.26 -2.34 1.48; H12 -4.28 -2.11 1.80; C13 -2.71 -3.74 1.88; H14 -3.30 -4.22 2.68; C15 -1.26 -3.45 2.24; H16 -0.66 -4.21 2.77; H17 -0.71 -3.44 1.06; Si(s) -1.47 -1.14 -0.01; Ir(s) -3.53 -2.39 -0.72; Si(s) -2.80 -4.56 0.15; Ir(s) -0.84 -3.32 -0.91"}}, "notes": ["No barrier was sought between the gas and its adsorbed state."], "run_times": ["a search for a fragment's poses with the learned potential PET-MAD (113 atoms): 606 s on 16 vCPUs (AMD EPYC).", "a search for a step's saddles with the learned potential PET-MAD (113 atoms): 990 s on 16 vCPUs (Intel Xeon).", "rev-vdW-DF2 search for a saddle and its ends in our DFT code, with the learned potential PET-MAD choosing the steps (113 atoms): 1,216 s on 16 vCPUs (Intel Xeon).", "rev-vdW-DF2 relaxation of a slab in our DFT code (96 atoms): 55 s on 16 vCPUs (AMD EPYC).", "rev-vdW-DF2 single point on a slab in our DFT code, with a search for lower electronic states, 3 runs (96 to 113 atoms): 29 to 557 s each on 16 vCPUs (AMD EPYC, Intel Xeon).", "r²SCAN+rVV10 single point on a slab in our DFT code, with a search for lower electronic states, 2 runs (96 to 113 atoms): 116 to 166 s each on 16 vCPUs (AMD EPYC).", "optB88-vdW single point on a slab in our DFT code, with a search for lower electronic states, 2 runs (96 to 113 atoms): 31 to 203 s each on 16 vCPUs (AMD EPYC, Intel Xeon).", "RPBE single point on a slab in our DFT code, with a search for lower electronic states, 2 runs (96 to 113 atoms): 21 to 47 s each on 16 vCPUs (AMD EPYC, Intel Xeon).", "searches for saddles and their ends with a learned potential, and not DFT (113 atoms): 25 s on one shared H100.", "rev-vdW-DF2 force constants of an adsorbate by finite differences in our DFT code, 3 runs (113 atoms): 1,245 to 2,083 s each on 16 vCPUs (Intel Xeon)."]}